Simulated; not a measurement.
{"formula": "CsSCN", "space_group": "Pnma", "property": "the elastic constants, and the bulk, shear and Young's moduli, in a hybrid", "method": {"name": "small strains in a hybrid, starting from the crystal as relaxed in PBE0", "program": "dft", "run_in": "PBE0", "as_run": ["The DFT code strained the relaxed crystal in PBE0. Its stresses are corrected for a coarse k-mesh by runs of r²SCAN."], "by_quantity": ["elastic constant C₁₁, elastic constant C₁₂, elastic constant C₁₃, elastic constant C₃₃, elastic constant C₄₄, elastic constant C₆₆: PBE0; from a calculation that gave no moduli"], "in_general": "The crystal is strained slightly along each independent direction, in the hybrid that relaxed it and its own magnetic order. Each cell's atoms are relaxed on a coarse k-mesh, and r²SCAN's change of stress on a fine one corrects for that, except in a magnetic or correlated insulator, or where a strain nearly closes r²SCAN's gap. The moduli are Hill's means at 0 K. The DFT code relaxes the crystal and each strained cell's atoms, and gives the stresses. Our own scripts combine them and fit the constants."}, "notes": ["The DFT code strained the relaxed crystal in PBE0. Its stresses are corrected for a coarse k-mesh by runs of r²SCAN."], "caution": "Some of these results are doubtful; see the notes after them.", "structure": {"cell": {"a": 8.197, "b": 6.49, "c": 8.42}, "sites": [["Cs", "4c", 0.1804, 0.25, 0.1017], ["C", "4c", 0.1823, 0.25, 0.5559], ["N", "4c", 0.293, 0.25, 0.4677], ["S", "4c", 0.0301, 0.25, 0.6814]], "relaxed_in": "PBE0", "starting_structure": "a calculated one from the Materials Project"}, "values": {"bulk_modulus_in_GPa": null, "shear_modulus_in_GPa": null, "Young's_modulus_in_GPa": null}, "notes_on_the_results": {"notes": ["Elastic constants in GPa (atoms relaxed under strains of about 1%, x along a and y in the plane of a and b): C₁₁ = 17.5, C₁₂ = 4.6, C₁₃ = 11.1, C₂₂ = 12.9, C₂₃ = 1.9, C₃₃ = 21.0, C₄₄ = 0.4, C₅₅ = 6.6, C₆₆ = 1.9.", "Hill's mean would give a bulk modulus of 9.1 GPa and a shear modulus of 2.7 GPa. Those may be far off, and don't count as results, since the strain ε₄ costs too little to tell whether the crystal is mechanically stable."]}, "run_times": {"this_calculation": ["r²SCAN relaxation in a fixed cell for the elastic constants, 7 runs (16 atoms, 54 k-points): from 9 s to 31 s (both of those: 5 steps) on 16 vCPUs, summing to 1.8 min.", "PBE0 relaxation in a fixed cell for the elastic constants, 6 runs (16 atoms, 8 k-points): from 12 s (3 steps) to 35 s (6 steps) on 16 vCPUs, summing to 1.8 min.", "r²SCAN single point for the elastic constants, 12 runs (16 atoms): from 8 s (8 k-points) to 25 s (54 k-points) on 4 vCPUs (Intel Xeon), summing to 2.9 min.", "Together these used 69 vCPU-minutes."]}}